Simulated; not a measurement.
{"material": "amorphous Sb₃₅Te₄₂Se₂₃", "family": "selector and phase-change alloys", "design": {"base": "Te", "second": "Sb", "second_percent": 35, "third": "Se", "third_percent": 23, "fourth": null, "fourth_percent": 0}, "nominal_atomic_percent": {"Sb": 35.0, "Se": 23.0, "Te": 42.0}, "method": "One cell of this glass, which learned potentials quenched from the melt and DFT then relaxed. One cell's values scatter about the glass's. The melts were cooled under a load, which was chosen to bring six trial glasses near their measured densities. So fast a quench leaves more disorder than a real glass has, and the composition may really crystallise or unmix. VASP then calculated the cells in r²SCAN+rVV10 at one k-point, without spin. A cell counts as relaxed if no force is over 0.15 eV/Å. A learned potential proposes how the ions follow a strain or a field, and directions in which it slides are pinned. That can leave one cell's modulus a fifth too high. The moduli are Voigt's averages, an upper bound. Neighbours are counted within 0.4 Å of the sum of their covalent radii but not across four-membered rings, and their means are over the atoms. The mean bond length averages each kind of bond's median. The formation energy is from the elements' crystals and molecules, whose runs had their own cutoff and k-meshes, with no correction. The electrons' responses are plain r²SCAN's. The spectrum is of independent electrons on a finer mesh, with the empty bands raised by HSE06's shift. Tauc's line is fitted where α is 100,000 to 400,000 per cm. The index is at 1550 nm, from that spectrum alone. The index leaves out the defects' absorption, below the Tauc gap or under 0.25 eV in r²SCAN. A nearly gapless cell's index can be a fifth from the others'.", "check_against_measurements": {"summary": "Against measurements on chalcogenide films and glasses, this method's mean error, and its root-mean-square error in a change, were: density 3% low and 4% (32 cases, and 1 with no value); Young's modulus 14% low and 20% (32 cases); index 7% high and 11% (18 cases); dielectric constant κ 4% high and 24% (8 cases, and 2 with no value); Tauc gap 22% low and 29% (27 cases). Over amorphous materials of all sorts, they were 1% high and 2% for 50 bond lengths, and 1% high and 13% for 53 coordination numbers. Between like materials the Tauc gap did no better than predicting no change. There were too few cases to judge dielectric constant κ. No formation energy or thermal conductivity was compared.", "properties": {"density": {"bar": "met", "least_change_taken_as_resolved": "10%"}, "Young's modulus": {"bar": "missed, with an error in a change of 20%, against a bar of 13% and 44% for predicting no change", "least_change_taken_as_resolved": "22%"}, "refractive index": {"bar": "missed, with an error in a change of 11%, against a bar of 3.5% and 22% for predicting no change", "least_change_taken_as_resolved": "13%"}, "mean bond length": {"bar": "missed, with an error in a change of 2.7% among films, against a bar of 2% and 22% for predicting no change", "least_change_taken_as_resolved": "4%"}, "mean coordination number": {"bar": "missed, with an error in a change of 13% (15% among films), against a bar of 10% and 69% for predicting no change", "least_change_taken_as_resolved": "17%"}}, "failed": {"Tauc gap, between like materials": "an error in a change of 29%, against a bar of 9% and 24% for predicting no change"}}, "atoms_in_the_cell": {"Sb": 36, "Se": 23, "Te": 43}, "density_g_per_cm3": 5.571, "youngs_modulus_gpa": 19.59, "mean_coordination": 2.549, "mean_bond_length_angstrom": 2.79, "formation_energy_ev_per_atom": -0.048, "bulk_modulus_gpa": 16.545, "shear_modulus_gpa": 7.519, "failures": [], "structure_from_the_learned_potential": {"cubic_cell_side_angstrom": 14.979, "positions_angstrom": {"Sb": [[1.53, 13.204, 4.636], [12.44, 7.42, 11.534], [2.004, 7.966, 14.955], [2.218, 5.633, 9.375], [10.581, 10.85, 1.881], [13.881, 8.046, 3.62], [11.213, 0.795, 10.553], [13.552, 12.294, 10.587], [1.058, 4.049, 0.68], [11.845, 4.634, 4.576], [8.196, 4.918, 5.519], [11.989, 0.955, 5.851], [0.26, 1.638, 6.618], [4.55, 11.361, 10.102], [13.326, 1.533, 14.055], [7.996, 1.171, 6.964], [8.915, 4.832, 12.234], [0.479, 9.734, 6.668], [7.788, 5.484, 1.129], [13.478, 5.2, 7.874], [4.092, 13.715, 13.429], [11.922, 13.02, 13.609], [4.22, 5.213, 2.649], [11.372, 14.876, 2.258], [7.463, 13.947, 10.968], [9.482, 12.771, 5.156], [5.944, 11.643, 3.19], [1.232, 9.202, 11.409], [11.643, 4.845, 0.278], [1.19, 14.755, 0.784], [8.143, 8.798, 4.701], [6.996, 10.55, 13.255], [4.191, 8.67, 6.436], [4.17, 0.656, 7.004], [5.98, 5.556, 8.656], [14.683, 5.031, 12.21]], "Se": [[10.318, 13.39, 11.038], [4.318, 1.452, 13.004], [6.799, 14.236, 8.268], [2.778, 10.967, 6.536], [3.382, 5.266, 0.065], [12.065, 13.479, 4.666], [7.728, 1.656, 11.422], [11.481, 3.67, 7.008], [5.931, 2.001, 5.592], [4.576, 13.963, 10.842], [1.476, 14.148, 13.231], [2.587, 2.769, 6.623], [6.318, 3.697, 2.328], [14.464, 6.07, 14.656], [9.135, 6.324, 3.38], [0.801, 2.856, 13.253], [2.172, 5.966, 11.962], [12.038, 3.563, 12.968], [14.525, 10.442, 4.289], [4.269, 3.945, 9.619], [9.367, 3.465, 0.698], [2.492, 12.786, 1.823], [10.372, 10.276, 4.839]], "Te": [[13.286, 12.026, 7.746], [10.28, 10.762, 13.996], [13.122, 12.776, 1.282], [5.485, 5.815, 5.695], [7.808, 9.719, 1.831], [13.96, 0.141, 10.71], [10.021, 6.914, 13.827], [9.218, 7.163, 7.076], [7.924, 7.04, 10.757], [7.382, 10.82, 10.41], [8.157, 3.559, 8.567], [11.111, 10.203, 8.112], [1.852, 7.121, 6.057], [10.652, 14.679, 8.001], [0.158, 0.593, 3.9], [11.116, 5.61, 9.892], [6.702, 11.235, 5.847], [6.235, 4.723, 13.383], [0.919, 10.671, 0.297], [12.253, 8.456, 1.414], [4.074, 14.359, 4.464], [14.644, 4.516, 5.144], [1.132, 14.026, 7.511], [8.827, 13.455, 2.469], [9.897, 1.978, 4.269], [11.823, 7.307, 5.85], [3.775, 9.763, 3.287], [13.264, 2.583, 1.7], [1.337, 11.756, 10.166], [3.304, 1.766, 0.973], [10.988, 9.848, 10.824], [5.71, 7.374, 12.432], [10.468, 0.346, 14.362], [4.096, 10.635, 12.805], [4.643, 8.674, 0.873], [2.717, 2.895, 3.483], [7.26, 13.266, 13.983], [14.144, 9.86, 13.242], [4.14, 8.125, 9.265], [6.723, 1.69, 13.765], [1.397, 7.083, 2.595], [14.481, 7.953, 9.534], [0.054, 3.399, 9.467]]}}, "structure_relaxed_by_dft": {"cubic_cell_side_angstrom": 15.158, "positions_angstrom": {"Sb": [[1.809, 13.37, 4.174], [12.665, 7.291, 11.55], [1.865, 8.237, 14.992], [2.063, 5.158, 9.397], [10.591, 10.933, 1.782], [13.978, 8.376, 3.717], [11.172, 0.837, 10.839], [14.053, 12.367, 10.077], [0.641, 4.673, 1.124], [11.945, 4.712, 4.656], [8.34, 5.007, 5.935], [12.229, 0.752, 5.932], [0.537, 1.918, 6.523], [4.787, 11.451, 10.138], [13.368, 1.602, 14.495], [8.301, 1.197, 6.968], [8.952, 4.932, 12.486], [0.676, 10.194, 6.556], [7.803, 5.698, 1.278], [13.351, 5.127, 8.063], [4.119, 13.775, 13.552], [11.921, 13.158, 13.657], [4.158, 5.436, 2.777], [11.415, 14.976, 2.237], [7.494, 14.178, 11.374], [9.579, 12.879, 5.21], [6.022, 11.672, 2.985], [1.308, 8.999, 11.327], [11.656, 4.95, 0.447], [1.195, 15.035, 0.59], [8.249, 8.993, 4.851], [6.991, 10.649, 13.623], [4.298, 8.863, 6.679], [4.743, 0.55, 6.772], [5.749, 4.911, 9.152], [14.983, 4.752, 12.498]], "Se": [[10.305, 13.591, 11.285], [4.303, 1.543, 13.664], [6.794, 14.373, 7.855], [3.075, 11.217, 6.231], [3.147, 5.208, 0.34], [12.172, 13.517, 4.738], [7.617, 1.751, 11.987], [11.469, 3.583, 6.984], [6.416, 1.928, 5.321], [4.624, 14.179, 11.042], [1.518, 14.432, 13.255], [2.813, 3.189, 6.123], [6.236, 3.924, 2.367], [14.522, 6.331, 14.588], [9.033, 6.356, 3.737], [0.738, 2.9, 14.127], [2.306, 5.508, 11.969], [12.127, 3.619, 13.382], [14.762, 10.786, 4.16], [3.846, 3.137, 9.256], [9.371, 3.648, 0.899], [2.224, 12.859, 1.631], [10.48, 10.396, 4.977]], "Te": [[14.585, 13.461, 7.436], [10.249, 10.802, 14.083], [13.119, 12.884, 1.265], [5.608, 5.748, 6.389], [7.877, 9.581, 1.979], [13.764, 0.233, 11.721], [10.241, 6.96, 13.98], [9.377, 7.272, 7.383], [8.116, 7.058, 10.752], [7.568, 11.025, 10.847], [8.116, 3.364, 8.904], [12.586, 10.519, 8.455], [1.824, 7.554, 6.177], [10.903, 14.783, 8.193], [0.232, 0.54, 3.84], [11.273, 5.24, 10.172], [6.732, 11.469, 5.694], [6.295, 5.136, 13.705], [0.563, 10.814, 14.913], [12.322, 8.538, 1.499], [4.392, 14.53, 4.216], [14.686, 4.74, 5.252], [1.777, 14.813, 7.964], [8.821, 13.52, 2.533], [9.99, 1.738, 4.448], [11.91, 7.332, 6.197], [3.734, 9.96, 3.312], [13.102, 2.619, 2.069], [1.519, 11.305, 9.706], [3.68, 1.361, 1.036], [11.012, 9.417, 10.38], [6.021, 7.778, 12.467], [10.563, 0.31, 14.608], [4.099, 10.815, 12.82], [4.464, 9.052, 0.74], [2.618, 3.119, 3.495], [7.293, 13.555, 14.1], [14.138, 10.107, 12.722], [4.151, 8.463, 9.492], [6.774, 2.108, 14.328], [1.273, 7.427, 2.525], [14.757, 7.567, 9.55], [0.018, 3.156, 9.403]]}}, "run_times": ["melt and quench on a learned NEP in LAMMPS, and an anneal on PET-MAD-S 1.6, 6 runs (97 to 102 atoms): 911 to 1,499 s each on 4 vCPUs (AMD EPYC).", "r²SCAN+rVV10 relaxation in VASP, 6 runs (97 to 102 atoms): 589 to 3,701 s each on 16 vCPUs (AMD EPYC, Intel Xeon).", "r²SCAN response to a field in VASP, with no result, 2 runs: 60 to 103 s each on 16 vCPUs (AMD EPYC, Intel Xeon).", "r²SCAN+rVV10 elastic constants in VASP, 6 runs (97 to 102 atoms): 818 to 5,073 s each on 16 vCPUs (AMD EPYC, Intel Xeon).", "HSE06 levels in VASP, 4 runs (97 to 102 atoms): 163 to 262 s each on 16 vCPUs (AMD EPYC, Intel Xeon).", "r²SCAN optical spectrum in VASP, 4 runs (97 to 102 atoms): 596 to 1,612 s each on 16 vCPUs (AMD EPYC, Intel Xeon).", "r²SCAN response to a field in VASP, 2 runs (98 to 102 atoms): 1,649 to 2,761 s each on 16 vCPUs (AMD EPYC, Intel Xeon).", "r²SCAN+rVV10 force constants in VASP, 2 runs (98 to 102 atoms): 520 to 736 s each on 16 vCPUs (AMD EPYC, Intel Xeon)."]}